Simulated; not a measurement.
{"formula": "AlVW2O8", "space_group": "P2/c", "property": "lattice thermal conductivity", "of": {"temperature_K": 600}, "method": {"name": "the phonons' Boltzmann equation with three-phonon, four-phonon and isotope scattering but none by spins, and wave-like tunnelling between branches, on forces from r²SCAN+U", "program": "The DFT code, phono3py 4.13 and FourPhonon 1.3, with our own scripts for the force constants", "known_error": "In our test of r²SCAN near 300 K on 44 crystals that are bonded in three dimensions, it lay typically 13% above single crystals' measured values and 50% above polycrystals', and one in ten was off by a factor of 2. None of those was a metal or a magnet, or held hydrogen."}, "notes": ["The crystal is taken as perfectly ordered, and any mixing of its elements on one kind of site, as in a solid solution, would usually lower the conductivity, and greatly if their masses differ widely.", "The conductivity is a mean over directions, for the perfect lattice as it is at 0 K, whether or not that survives to this temperature.", "The force constants were fitted to the forces in 36 randomly displaced supercells, with Born charges found by perturbation theory with PBEsol+U, on the crystal as relaxed in that, with a U of 2.4 eV on V and 6.2 eV on W.", "The forces are those of the antiferromagnetic state that was calculated, at 0 K. Heat that the spins carry is left out, and so is their scattering of phonons. That scattering would lower the lattice's part, above all where the spins are disordered. In our test at 300 K, MnF₂, MnO and MnTe, and NiO and Fe₂O₃ with a U, came out at 0.7 to 1.4 times their measured conductivities, but Cr₂O₃ at 3.4 times.", "The strongest bonds set the cubic forces' share, which says little of a loosely held atom.", "The carriers' medians are weighted by the heat that each mode carries, and that of the free path needn't be the product of the other two. These medians follow whichever modes still carry the heat, so more scattering can raise them.", "Branches are counted from the lowest at each wavevector.", "The phonons' mesh has 315 wavevectors, and a listed mode's share of the heat is that of all its equivalent wavevectors together. The modes nearest Γ also stand for the longer waves that the mesh misses, so their shares, and those of the lowest frequencies, depend on the mesh.", "Tunnelling between branches is in the conductivity, and is left out of the shares of the heat and of the medians.", "The heat capacity and the diffusivity too are the vibrations' alone.", "Wavevectors q are in the reciprocal axes of the conventional cell.", "The values leave out spin–orbit coupling.", "The remaining notes are on the crystal's structure and ground state.", "The gap in r²SCAN+U may be too narrow, but a U on Mo or W can also open a gap in a crystal that is really a metal.", "The magnetic orders were compared without spin–orbit coupling, which is strong on W, and can change which is lowest.", "r²SCAN+U can choose the wrong magnetic order, or give one to a crystal that really has none."], "caution": "The crystal's structure or ground state is in some doubt; see the notes after the results.", "structure": {"cell": {"a": 5.037, "b": 5.452, "c": 10.363, "beta": 118.65}, "sites": [["Al", "2e", 0, 0.1558, 0.25], ["V", "2f", 0.5, 0.8564, 0.25], ["W", "4g", 0.2582, 0.3354, 0.002], ["O", "4g", 0.2007, 0.3754, 0.6066], ["O", "4g", 0.2121, 0.1268, 0.1416], ["O", "4g", 0.2627, 0.12, 0.866], ["O", "4g", 0.297, 0.3752, 0.3792]], "relaxed_in": "r²SCAN+U (U = 1 eV on V and 3 eV on W)", "starting_structure": "a calculated one from the Materials Project"}, "values": {"conductivity_W_per_m_K": 5.2, "conductivity_by_axis_W_per_m_K": {"a": 6.0, "b": 4.7, "c": 5.1}, "principal_conductivities_W_per_m_K": [4.7, 4.9, 6.0], "isotopically_pure_conductivity_W_per_m_K": 5.2, "conductivity_in_100_nm_grains_W_per_m_K": 3.9, "conductivity_by_axis_within_one_100_nm_grain_W_per_m_K": {"a": 4.4, "b": 3.6, "c": 3.8}, "frequency_below_which_heat_is_carried_in_100_nm_grains_cm-1": {"50%": 83, "90%": 291}, "percent_of_heat_by_the_lowest_three_branches_in_100_nm_grains": 63, "lattice_thermal_diffusivity_mm2_per_s": 1.4, "isochoric_heat_capacity_MJ_per_m3_K": 3.63, "heat_carriers": {"median_free_path_nm": 30, "median_speed_km_per_s": 3.2, "median_lifetime_ps": 7.4, "percent_of_heat_capacity_that_carries_half_the_heat": 0.52}, "frequency_below_which_heat_is_carried_cm-1": {"50%": 69, "90%": 242}, "percent_of_heat_by_frequency_cm-1": {"0 to 50": 31, "50 to 100": 42, "100 to 150": 13, "150 to 200": 3, "200 to 250": 2, "250 to 300": 3, "300 to 350": 2, "over 350": 5}, "percent_of_heat_by_branch": {"1": 26, "2": 25, "3": 22, "4": 4, "5": 4, "6": 1, "7 to 72": 18}, "modes_that_carry_the_most_heat": [{"branch": 2, "at": "q = (1/9, 0, −1/5)", "equivalent_wavevectors": 2, "frequency_cm-1": 32, "speed_km_per_s": 4.3, "lifetime_ps": 51, "percent_of_heat": 3.8}, {"branch": 3, "at": "q = (0, 0, 1/5)", "equivalent_wavevectors": 2, "frequency_cm-1": 46, "speed_km_per_s": 6.2, "lifetime_ps": 23, "percent_of_heat": 3.3}, {"branch": 3, "at": "q = (0, 1/7, 0)", "equivalent_wavevectors": 2, "frequency_cm-1": 59, "speed_km_per_s": 6.5, "lifetime_ps": 14, "percent_of_heat": 3.0}, {"branch": 1, "at": "q = (0, 1/7, 1/5)", "equivalent_wavevectors": 4, "frequency_cm-1": 36, "speed_km_per_s": 3.1, "lifetime_ps": 39, "percent_of_heat": 3.0}, {"branch": 2, "at": "q = (1/9, 1/7, 0)", "equivalent_wavevectors": 4, "frequency_cm-1": 46, "speed_km_per_s": 3.6, "lifetime_ps": 27, "percent_of_heat": 2.7}, {"branch": 3, "at": "q = (1/9, 0, 0)", "equivalent_wavevectors": 2, "frequency_cm-1": 59, "speed_km_per_s": 6.5, "lifetime_ps": 15, "percent_of_heat": 2.5}, {"branch": 3, "at": "q = (1/9, 0, −1/5)", "equivalent_wavevectors": 2, "frequency_cm-1": 57, "speed_km_per_s": 6.8, "lifetime_ps": 11, "percent_of_heat": 2.1}, {"branch": 2, "at": "q = (0, 0, 1/5)", "equivalent_wavevectors": 2, "frequency_cm-1": 31, "speed_km_per_s": 4.2, "lifetime_ps": 29, "percent_of_heat": 1.9}], "heat_capacity_weighted_anharmonic_linewidth_percent_of_frequency": 2.8, "cubic_forces_at_classical_thermal_displacements_percent_of_harmonic": 20, "four_phonon_percent_of_heat_carrying_phonons_scattering": 6, "tunnelling_percent_of_conductivity": 13}, "ground_state": {"method": "r²SCAN+U", "program": "dft", "energy_above_hull_meV_per_atom": 38, "magnetic_order": "antiferromagnetic"}, "notes_on_the_results": {"notes": ["The direction of the lowest principal value lies along b.", "The conductivity would be 5% higher without four-phonon scattering, and unchanged in the relaxation-time approximation.", "Our own correction for the longest sound waves, which phono3py's mesh samples poorly, gives 14% of the conductivity.", "The grains' walls are taken to scatter every phonon. The conductivity in grains includes 0.70 W/(m K) of tunnelling, which was calculated again with the walls' scattering added to the modes' widths. The values by axis within one grain include tunnelling.", "Tunnelling isn't calculated again for the mean values without four-phonon scattering and with one isotope of each element, but is held at 0.69 W/(m K).", "By the fitted force constants, the lowest optical mode at Γ is 111 cm⁻¹, moving the atoms mostly along a, with 90% of its kinetic energy on W; and the lowest mode of the waves that double the cell, at q = (0, 0, 1/2), is 67 cm⁻¹, with 69% of its kinetic energy on W and 19% on O. A mode can be low because its atoms are heavy, so these shares needn't show which atom is held most loosely.", "A separate calculation of its harmonic spectrum, by frozen waves, found no imaginary mode at its own wavevectors.", "The remaining notes are on the crystal's structure and ground state.", "A U works against bonds between atoms of Mo or W, and favours moments in their place. In this crystal, atoms of Mo or W have moments, and their polyhedra share edges or faces. Not all such neighbours really bond. But if these do, their moments, their couplings and the gap may be false, and a form with shorter bonds may be more stable. An oxide may also seem much more stable than it is: of 36 with such moments, the U lowered the energy above the hull in 28, and by over 100 meV per atom in 11."]}, "run_times": {"this_property": ["Drawing of randomly displaced supercells: 4 s on 4 vCPUs (AMD EPYC).", "r²SCAN+U single point, 40 runs (spin-polarised): from 77 s (192 atoms, 4 k-points) to 17 min (240 atoms, 9 k-points) on 16 vCPUs, summing to 3.0 h.", "PBEsol+U single point, 3 runs (48 atoms, spin-polarised): from 8 s (24 k-points) to 50 s (84 k-points) on 16 vCPUs, summing to 76 s.", "PBEsol+U search for the lowest filling of the orbitals (48 atoms, 6 k-points, spin-polarised, light settings): 3.8 min on 4 vCPUs (Intel Xeon).", "PBEsol+U relaxation (48 atoms, 24 k-points, spin-polarised, 7 steps): 17 s on 16 vCPUs (AMD EPYC).", "PBEsol+U single point with band energies, 2 runs (48 atoms, 84 k-points, spin-polarised): 56 s (bands at 35 k-points) and 97 s (bands at 75 k-points) on 16 vCPUs (Intel Xeon).", "PBEsol+U DFPT permittivity and Born charges with their ground state (48 atoms, 36 k-points, further k-points of its own for the field's response, spin-polarised): 3.7 min on 16 vCPUs (Intel Xeon).", "phono3py and FourPhonon, phonon Boltzmann transport with three-phonon scattering and randomly sampled four-phonon processes, after a fit of force constants to given forces (24 atoms, 315 three-phonon q-points): 7.6 min on 16 vCPUs (AMD EPYC).", "Together these used 52 vCPU-hours."]}}